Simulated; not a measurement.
{"property": "migration barrier of a dopant or an impurity", "host": "Ge", "host_structure": "diamond-cubic", "guest": "V", "defect": "interstitial V", "charge": 2, "unpaired_electrons": 3, "choice_of_charge": "A rough first look in r²SCAN tried the charges +2, +1 and 0, and set aside 0, for which it had no lowest form that held its carriers. This one was taken as the lowest of the rest over part of the gap. It needn't be the stable one at a given Fermi level.", "definition": "The highest point of the lowest path that was found on which the guest can travel without end in at least one direction, counted from the defect's lowest form (a form is a relaxed local minimum), at a fixed charge and spin. As for diffusion in equilibrium, the path needn't pass through that form, though a guest that starts there has to get out of it first. The guest may take a host atom's site while that atom stays beside it (within 3.3 Å for the lowest form, unless the path has a lower one, and about 4.7 Å on the way, or 0.3 Å more in the larger cell). It leaves out the energy to form the defect, and any trapping at others.", "method": "Plane-wave PAW DFT in our DFT code, on the host's r²SCAN lattice, with the supercell fixed and all atoms free. Forms were relaxed from many starts and joined by climbing-image elastic bands, in r²SCAN at 420 eV, in 64 sites with 2×2×2 k-points. The search then went on from its low forms and hops in 216 sites with one mean-value k-point. In all it took 35 relaxations and 10 bands in r²SCAN. r²SCAN's barrier is from single points on the deciding structures, at 520 eV with 2×2×2 k-points. HSE06's adds to each of those the change from r²SCAN to HSE06 in the 64-site cell, where both relaxed the forms and the bands. HSE06 had no search of its own. The number of unpaired electrons was held, and a path on which it changes could be lower. A charged cell has a uniform background, and no correction, which would nearly cancel in a barrier. There is no zero-point, thermal, spin–orbit or added dispersion term.", "known_errors": "Against measured barriers of interstitials, r²SCAN missed 13 in covalent semiconductors, mostly silicon, by 0.11 eV on average (at worst 0.75 too low); 5 of H, Li and He in TiO₂, SnO₂ and In₂O₃ by 0.42 eV on average (at worst 1.15 too low); and 10 loosely measured ones, most in nitrides, by 0.43 eV on average (at worst 1.15 too low). HSE06 did about as well. None was of a halogen or in HfO₂, ZrO₂ or Al₂O₃, and a measured barrier can include trapping or be along a harder direction. The search can miss a lower form or path. A second one, with other random starts and twice the effort, moved 3 of 97 barriers by over 0.1 eV. VASP, on the same structures, came within 0.02 eV of 18 r²SCAN barriers of closed-shell defects in hosts with a gap, on average, and 0.11 at worst.", "migration_barrier_eV": {"r2SCAN": 1.01, "HSE06": 1.07}, "r2SCAN_barrier_is_for_travel": "in all three dimensions", "directions": {"about": "These are r²SCAN's as relaxed, and those by extent count from form A. Directions and planes are in the conventional cell, and stand for their equivalents, which together may span more dimensions than one path does. All but the lowest had a lighter search, and so are upper bounds.", "r2SCAN_barriers_by_extent_of_travel_eV": {"in all three dimensions": 0.93}}, "path": {"about": "Structures and energies here are r²SCAN's as relaxed, before the final single points, and energies count from form A. A letter stands for all of a form's copies by symmetry, and a hop may be taken either way. Up to five of the lowest forms are listed, with those on the path. Other atoms than those named may lie well off their sites.", "forms": {"A": {"r2SCAN_energy_eV": 0.0, "is": "V between the sites. Nearest to the guest are 4 Ge at 2.58 Å and 6 Ge at 2.87 to 2.88 Å."}}, "hops": [{"hop": 1, "between": ["A", "A"], "largest_moves": "V by 2.5 Å", "r2SCAN_energies_along_it_eV": [0.0, 0.63, 0.93, 0.84, 0.26, 0.0], "is_the_highest": true, "its_moments_or_occupations_change_on_the_way": true}], "a_sequence_of_hops_that_repeats": [1], "at_the_highest_saddle": "Nearest to the guest are 6 Ge at 2.51 Å."}, "r2SCAN_as_relaxed_by_sites_in_the_supercell_eV": {"64": 1.06, "216": 0.93, "64, for the larger cell's form and saddle": 1.04}, "structures": {"about": "The cells are the host's r²SCAN ones. The atoms are those within 4.5 Å of the guest, in Å from it, as r²SCAN relaxed them. The saddle needn't lie beside the lowest form.", "space_group": "Fd-3m (227)", "conventional_cell_ang": [[5.675, 0.0, 0.0], [0.0, 5.675, 0.0], [0.0, 0.0, 5.675]], "supercell_ang": [[0.0, -17.025, 0.0], [-17.025, 0.0, 0.0], [0.0, 0.0, -17.025]], "lowest_form": ["V 0.00 0.00 0.00", "Ge 1.49 1.49 1.49", "Ge 1.49 -1.49 -1.49", "Ge -1.49 1.49 -1.49", "Ge -1.49 -1.49 1.49", "Ge -2.87 0.00 0.00", "Ge 0.00 0.00 -2.87", "Ge 0.00 2.87 0.00", "Ge 0.00 -2.88 0.01", "Ge 0.00 0.00 2.88", "Ge 2.88 0.00 0.00"], "highest_saddle": ["V 0.00 0.00 0.00", "Ge 2.29 0.73 -0.73", "Ge -0.73 0.73 2.29", "Ge 0.73 -0.73 -2.29", "Ge -0.73 -2.29 -0.73", "Ge -2.29 -0.73 0.73", "Ge 0.73 2.29 0.73", "Ge 2.12 -2.12 2.12", "Ge -2.12 2.12 -2.12", "Ge 0.73 -0.73 3.61", "Ge 3.61 -0.73 0.73", "Ge -3.61 0.73 -0.73", "Ge 0.73 -3.61 0.73", "Ge -0.73 3.61 -0.73", "Ge -0.73 0.73 -3.61"]}, "warnings_in_any_run_including_those_set_aside": {"cutoff_below_recommended": "The cutoff of 420 eV is below the recommended 500 eV.", "changed_orbitals": "An atom's p, d or f electrons moved to other orbitals or atoms between two SCF runs.", "neb_electronic_states": "The barrier may be based on energies from two different electronic states.", "barrier_in_doubt": "The barrier may be inaccurate."}, "run_times": ["a first look at one charge, with several r²SCAN relaxations side by side, in our DFT code (65 atoms): 1,624 s on 16 vCPUs (AMD EPYC).", "a stretch of the search, which is many r²SCAN relaxations and elastic bands, in our DFT code, 3 runs (65 to 217 atoms): 1,741 to 6,298 s each on 32 vCPUs (AMD EPYC).", "r²SCAN single point, in our DFT code, 4 runs (65 atoms): 86 to 141 s each on 16 vCPUs (AMD EPYC).", "r²SCAN single point, at the higher cutoff and on the finer mesh, in our DFT code, 2 runs (217 atoms): 731 to 760 s each on 32 vCPUs (AMD EPYC).", "relaxations in r²SCAN and then in HSE06, in our DFT code (65 atoms): 1,281 s on 16 vCPUs (AMD EPYC).", "elastic bands in r²SCAN and then in HSE06, with their ends' relaxations, in our DFT code, 2 runs (65 atoms): 1,726 to 4,651 s each on 32 vCPUs (AMD EPYC, Intel Xeon).", "HSE06 single point, in our DFT code (65 atoms): 720 s on 16 vCPUs (AMD EPYC)."]}